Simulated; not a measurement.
{"formula": "C10H14O5", "space_group": "P-1", "property": "Bader charges", "method": {"name": "r²SCAN+rVV10, with Bader's analysis of the density", "program": "our DFT code", "known_error": "In our tests on over 100 crystals, our DFT code's and VASP's mean charges of an element differed by 0.01 e in the median, and by about 0.3 e at most, in perchlorates, where our DFT code's match a calculation with all the electrons."}, "notes": ["Sites are numbered by element in the order of the structure's list, and are given only where an element's atoms differ by 0.05 e or more.", "A Bader charge is not an oxidation state: in a salt it's usually smaller, and in an alloy it also counts how the atoms share the space.", "Our own script averages the atoms' charges, and gives any maximum of the density on a bond between two like atoms of a non-metal or metalloid to those atoms.", "The remaining notes are on the crystal's structure and ground state.", "In a crystal of molecules, the gap in r²SCAN+rVV10 was typically 35 to 45% narrower than by G₀W₀ in our tests."], "values": {"mean_charges_e": {"C": 0.49, "H": 0.07, "O": -1.18}, "charges_of_unlike_sites_e": {"C1": 0.53, "C2": -0.03, "C3": 1.61, "C4": -0.06, "C5": 0.52, "C6": -0.04, "C7": 0.42, "C8": 1.61, "C9": -0.04, "C10": 0.41, "H1": 0.03, "H2": 0.06, "H3": 0.07, "H4": 0.06, "H5": 0.08, "H6": 0.04, "H7": 0.12, "H8": 0.08, "H9": 0.09, "H10": 0.06, "H11": 0.11, "H12": 0.05, "H13": 0.07, "H14": 0.07, "O1": -1.13, "O2": -1.23, "O3": -1.15, "O4": -1.15, "O5": -1.23}, "mean_basin_volumes_Å3": {"C": 8.4, "H": 6.1, "O": 15.2}}, "structure": {"cell": {"a": 6.71, "b": 6.859, "c": 12.233, "alpha": 72.54, "beta": 76.89, "gamma": 68.37}, "sites": [["C", "2i", 0.0297, 0.268, 0.3262], ["C", "2i", 0.0876, 0.2214, 0.6227], ["C", "2i", 0.1099, 0.7163, 0.8491], ["C", "2i", 0.1129, 0.7559, 0.323], ["C", "2i", 0.1509, 0.2298, 0.4967], ["C", "2i", 0.1625, 0.7, 0.7274], ["C", "2i", 0.2365, 0.6911, 0.0181], ["C", "2i", 0.2718, 0.1812, 0.6828], ["C", "2i", 0.3625, 0.6673, 0.6709], ["C", "2i", 0.3965, 0.1277, 0.857], ["H", "2i", 0.1027, 0.395, 0.2789], ["H", "2i", 0.1467, 0.7686, 0.2308], ["H", "2i", 0.1538, 0.1134, 0.3174], ["H", "2i", 0.1391, 0.8564, 0.0222], ["H", "2i", 0.1502, 0.5808, 0.0712], ["H", "2i", 0.2269, 0.356, 0.4569], ["H", "2i", 0.2443, 0.7304, 0.3687], ["H", "2i", 0.2729, 0.076, 0.4843], ["H", "2i", 0.3242, 0.1357, 0.9452], ["H", "2i", 0.3929, 0.6485, 0.046], ["H", "2i", 0.3956, 0.6618, 0.5808], ["H", "2i", 0.4737, 0.2515, 0.8176], ["H", "2i", 0.495, 0.6497, 0.7136], ["H", "2i", 0.5152, 0.9696, 0.8531], ["O", "2i", 0.0321, 0.7261, 0.5566], ["O", "2i", 0.0744, 0.2333, 0.1017], ["O", "2i", 0.2188, 0.1693, 0.7966], ["O", "2i", 0.2835, 0.6709, 0.9005], ["O", "2i", 0.4552, 0.1598, 0.6337]], "relaxed_in": "r²SCAN+rVV10", "starting_structure": "a measured one from the Crystallography Open Database"}, "ground_state": {"method": "r²SCAN+rVV10", "program": "our DFT code", "energy_above_hull_meV_per_atom": 246, "magnetic_order": "none"}, "notes_on_the_results": {"notes": ["The remaining notes are on the crystal's structure and ground state.", "Its volume ends 8% smaller than in the measured structure from which it began. The calculation leaves out thermal and zero-point expansion."]}, "run_times": {"this_property": ["Our DFT code, r²SCAN+rVV10 single point with Bader charges (58 atoms, 90 k-points): 21 s on 16 vCPUs (AMD EPYC)."]}}